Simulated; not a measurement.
{"formula": "C20H24F6N6O2Si", "space_group": "P-1", "property": "spin–orbit splittings at the band edges", "method": {"name": "r²SCAN with spin–orbit coupling", "program": "dft", "known_error": "In our tests on 11 semiconductors with no atom heavier than tellurium, r²SCAN's split-off energies were typically 5% under the measured ones (in Carrier and Wei, arXiv:cond-mat/0403409), while its gaps are usually too narrow, and its spin splittings have had only one test against measurement (Sakano et al., arXiv:1205.3005)."}, "notes": ["The bands, and so the gap, were made self-consistent with spin–orbit coupling, with no atom moved.", "The crystal has an inversion, which with time reversal keeps every level twofold, so no band's spins are split.", "Coordinates of k are in the reciprocal axes of the conventional cell.", "The remaining notes are on the crystal's structure and ground state.", "In a crystal of molecules, the gap in r²SCAN+rVV10 was typically 35 to 45% narrower than by G₀W₀ in our tests."], "structure": {"cell": {"a": 6.96, "b": 9.031, "c": 9.649, "alpha": 117.75, "beta": 97.51, "gamma": 100.19}, "sites": [["N", "2i", 0.1749, 0.9953, 0.3929], ["N", "2i", 0.1919, 0.7855, 0.4698], ["N", "2i", 0.3745, 0.1204, 0.6541], ["H", "2i", -0.0087, 0.3551, 0.2705], ["H", "2i", 0.0612, 0.2668, 0.8766], ["H", "2i", 0.1107, 0.0176, 0.3049], ["H", "2i", 0.1502, 0.5743, 0.9344], ["H", "2i", 0.2152, 0.6051, 0.5377], ["H", "2i", 0.2745, 0.3076, 0.4315], ["H", "2i", 0.2845, 0.8856, 0.5798], ["H", "2i", 0.333, 0.8901, 0.8503], ["H", "2i", 0.3672, 0.4631, 0.0833], ["H", "2i", 0.4526, 0.7625, 0.1146], ["H", "2i", 0.4441, 0.0802, 0.1568], ["H", "2i", 0.4909, 0.573, 0.6896], ["Si", "1a", 0, 0, 0], ["C", "2i", 0.0052, 0.3026, 0.7894], ["C", "2i", 0.0237, 0.488, 0.2958], ["C", "2i", 0.0534, 0.4709, 0.8196], ["C", "2i", 0.1227, 0.8288, 0.36], ["C", "2i", 0.1462, 0.6201, 0.4397], ["C", "2i", 0.2997, 0.1405, 0.5314], ["C", "2i", 0.3386, 0.3007, 0.5363], ["C", "2i", 0.4589, 0.4446, 0.6769], ["C", "2i", 0.4628, 0.5747, 0.1936], ["C", "2i", 0.4912, 0.2611, 0.789], ["O", "2i", 0.4204, 0.8514, 0.7782], ["F", "2i", 0.0164, 0.9116, 0.8034], ["F", "2i", 0.1927, 0.9211, 0.041], ["F", "2i", 0.1676, 0.1841, 0.0462]], "relaxed_in": "r²SCAN+rVV10", "starting_structure": "a measured one from the Crystallography Open Database"}, "values": {"r²SCAN_gap_without_the_coupling_eV": 2.94, "r²SCAN_gap_with_the_coupling_eV": 2.94, "valence_top_at": "near k = (0.25, 0.5, −0.25)", "conduction_bottom_at": "zone-boundary point k = (0, 0, 0.5)", "valence_spin_splitting_meV": 0, "valence_spin_splitting_coefficient_α_eV_Å": 0, "conduction_spin_splitting_meV": 0, "conduction_spin_splitting_coefficient_α_eV_Å": 0}, "ground_state": {"method": "r²SCAN+rVV10", "program": "dft", "energy_above_hull_meV_per_atom": 182, "magnetic_order": "none"}, "notes_on_the_results": {"notes": ["Without the coupling, neither edge is a threefold level that lies clear of the other bands, so no split-off energy is given."]}, "run_times": {"this_property": ["r²SCAN single point, 2 runs (59 atoms): 9 s (24 k-points) and 25 s (80 k-points) on 16 vCPUs.", "r²SCAN single point with band energies, 3 runs (59 atoms, 24 k-points): from 14 s (bands at 30 k-points) to 37 s (bands at 107 k-points) on 16 vCPUs, summing to 68 s.", "r²SCAN+SOC single point with band energies (59 atoms, 24 k-points, with a search for the band edges over many further k-points): 26 s on 16 vCPUs (AMD EPYC).", "Together these used 34 vCPU-minutes."]}}